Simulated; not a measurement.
{"formula": "Ba3In2P4", "space_group": "C2/c", "property": "point defect", "of": {"defect": "Ba vacancy", "site": ["Ba", "4e", 0, 0.0989, 0.25]}, "method": {"name": "HSE06 supercell at one k-point, with the atoms held where r²SCAN+rVV10 left them after a search in PBEsol, and corrected for its size", "program": "VASP 6.6.1, with our DFT code for the band gap and the permittivities, and pydefect 0.10.1 for the correction"}, "notes": ["Charges from +4 to −2 were calculated, in a supercell of 54 atoms whose images lie 10.9 Å apart. There, at one mean-value k-point, away from Γ, VASP relaxed 27 defect structures with PBEsol, and then, with r²SCAN+rVV10, the best at each charge that the defect held. A relaxation stops, often at its first step in the second functional, once it is predicted to gain under 4 meV more in the first or 8 meV in the second, and that gain is counted. One that runs out of steps may have up to 50 meV left. The size correction (after Kumagai and Oba) uses a static permittivity of 16 to 21 by axis. Of two sites it is on the one that is lowest at a charge of −2, by 0.10 eV in PBEsol. Its other charges were started only there, and on another site its levels may differ.", "VASP then ran HSE06 on six of the defect's structures and on the perfect cell, with the atoms held. Those are the states that were stable in r²SCAN or might become so, and the hybrid hasn't tested any other charge. The valence-band top is the perfect cell's highest level, moved by r²SCAN's step from its k-point to the true top, and the gap of 1.8 eV is HSE06's by our DFT code.", "Only the nearest neighbours are listed, so longer bonds may be left out.", "The remaining notes are on the crystal's structure and ground state.", "The gap in r²SCAN+rVV10 is typically 20 to 30% too narrow, by our tests."], "caution": "Some of these results are doubtful; see the notes after them.", "values": {"host_band_gap_eV": 1.82, "stable_charges": [4, 2, 0, -2], "transition_levels": [{"charges": "+4/+2", "above_valence_band_eV": 0.25, "below_conduction_band_eV": 1.57}, {"charges": "+2/0", "above_valence_band_eV": 0.32, "below_conduction_band_eV": 1.5}, {"charges": "0/-2", "above_valence_band_eV": 0.45, "below_conduction_band_eV": 1.37}]}, "structure": {"cell": {"a": 14.012, "b": 10.871, "c": 7.07, "beta": 90.14}, "sites": [["Ba", "4e", 0, 0.0989, 0.25], ["Ba", "8f", 0.1225, 0.3705, 0.5438], ["In", "8f", 0.2037, 0.1224, 0.9158], ["P", "8f", 0.1162, 0.3253, 0.027], ["P", "8f", 0.1581, 0.0854, 0.568]], "relaxed_in": "r²SCAN+rVV10", "starting_structure": "a calculated one from the Materials Project"}, "ground_state": {"method": "r²SCAN+rVV10", "program": "our DFT code", "energy_above_hull_meV_per_atom": 0, "magnetic_order": "none"}, "notes_on_the_results": {"notes": ["As the Fermi level rises through the gap, the defect's charge goes from +4 to +2, then 0, then −2. (+4/+2) lies 0.25 eV above the valence-band top and 1.57 eV below the conduction-band bottom. It takes more than one electron at once (negative U), and there the charge +3 lies 0.36 eV higher. (+2/0) lies 0.32 eV above the valence-band top and 1.50 eV below the conduction-band bottom. It takes more than one electron at once (negative U), and there the charge +1 lies 0.18 eV higher. (0/−2) lies 0.45 eV above the valence-band top and 1.37 eV below the conduction-band bottom. It takes more than one electron at once (negative U), and there the charge −1 lies 0.38 eV higher by a hydrogen-like estimate.", "Counting from the valence-band top, the study from r²SCAN+rVV10's energies, in the same gap, has (+4/+2) at 0.16 eV; (+2/0) at 0.28 eV; (0/−2) at 0.39 eV.", "At a charge of −2, its 6 nearest P (at first 3.16 to 3.35 Å away) move about 0.1 Å outwards, and its 2 nearest In (at first 3.72 Å away) move about 0.1 Å inwards. At a charge of 0, one P atom nearby moves 1.2 Å towards the site, and then has 1 P at 2.23 Å and 1 In at 2.51 Å, while one other P atom moves 0.6 Å. At a charge of +2, one P atom nearby moves 2.4 Å towards the site, and then has 2 P at 2.24 Å. At a charge of +4, one P atom nearby moves 1.9 Å towards the site, and then has 2 P at 2.22 to 2.31 Å, while 2 other P atoms move 1.2 to 1.4 Å towards the site, and 4 atoms have between them formed 3 P–P bonds of 2.19 to 2.31 Å.", "At a charge of +2 at least one starting structure didn't settle, or rearranged the whole cell, and is left out. At a charge of 0 or above, the vacancy's holes can bond the anions around it in many ways. So further starting structures brought those anions together, or moved one towards the empty site. The most promising new structures, if any, were also relaxed in r²SCAN+rVV10, and count where it finds them clearly lower. A still lower one isn't ruled out. That near the valence-band top, and at so high a charge, (+4/+2) may not lie in the gap at all, given the error of the correction for the cell's size.", "The remaining notes are on the crystal's structure and ground state.", "Learned potentials relaxed some other structures of this formula and put them higher, and DFT didn't calculate them, so one may still be lower."], "on_the_method": {"known_error": "This sort of defect wasn't checked systematically, but donors' levels deeper than 0.1 eV were 0.3 eV from measured ones on average, and anion vacancies' 0.5 eV."}}, "run_times": {"this_property": ["Our DFT code, r²SCAN single point (18 atoms, 24 k-points): 9 s on 4 vCPUs (AMD EPYC).", "Our DFT code, r²SCAN single point (18 atoms, 90 k-points): 9 s on 16 vCPUs (AMD EPYC).", "Our DFT code, r²SCAN single point with band energies, 3 runs (18 atoms, 24 k-points): from 9 s (bands at 15 k-points) to 17 s (bands at 58 k-points) on 16 vCPUs (AMD EPYC), summing to 36 s.", "Our DFT code, HSE06 single point with band energies (18 atoms, 30 k-points, bands at 3 k-points): 4.6 min on 32 vCPUs (AMD EPYC).", "Our DFT code, r²SCAN single point with band energies (18 atoms, 36 k-points, bands at 4 k-points): 23 s on 4 vCPUs (AMD EPYC).", "Our DFT code, r²SCAN DFPT Γ-point phonons, permittivity and Born charges with their ground state (18 atoms, 30 k-points, further k-points of its own for the field's response): 2.4 min on 16 vCPUs (AMD EPYC).", "pydefect, finite-size charge corrections, 33 runs: 2 to 4 s each on 4 vCPUs, summing to 82 s.", "Its runs, timed or not, include those on the perfect crystal, and the semilocal search for the defect's structures."]}}